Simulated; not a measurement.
{"formula": "Cu3Pd3Se8", "space_group": "R-3m", "property": "relaxed structure and formation energy", "method": {"name": "r²SCAN", "program": "dft", "known_error": "On compounds other than oxides and halides in our tests, it missed measured formation enthalpies by 0.06 eV per atom and volumes by 1.6% on average. Its competing phases and elements may have used any of our builds. Put on one zero, their energies agreed within 0.13 meV per atom in nine of ten, but about one magnetic run in fifty ended in another state."}, "notes": ["A learned potential took the relaxation's first steps, and DFT finished it. No distortion of lower symmetry was looked for, except any that an order of spins or orbitals brings, so the crystal may be unstable against one.", "The hull is built from a list of measured and predicted phases of these elements, in the same method. Most of those were relaxed by a learned potential and then loosely by DFT, which in a few left the potential's cell as it was.", "In our tests the cohesive energies of 22 transition metals missed by 0.4 eV per atom on average, and a compound carries its elements' errors in proportion.", "The states at the Fermi level are averaged over about 0.1 eV.", "A label such as Cu1 counts that element's sites, in the structure's order.", "The formation energy is relative to fcc Cu, fcc Pd (ferromagnetic in r²SCAN, unlike the real metal; the moments lower that metal by about 10 meV per Pd atom) and trigonal Se.", "Our list of phases has no other structure of this formula, so none was compared.", "This is the lowest state found from six collinear starts."], "values": {"formation_energy_eV_per_atom": -0.258, "energy_above_hull_meV_per_atom": 24, "cohesive_energy_eV_per_atom": 3.42, "band_gap_eV": 0.0, "states_at_fermi_level_per_eV_per_atom": 0.6, "unenhanced_sommerfeld_coefficient_mJ_per_K2_per_mol_of_atoms": 1.41, "density_g_per_cm3": 6.73, "volume_Å3_per_atom": 20.12, "magnetic_order": "none", "dimensions_of_bonding": 3, "is_polar": false, "nearest_neighbours_Å": {"Cu–Se": 2.38, "Pd–Se": 2.52}, "neighbours": {"Cu1": "6 Se at 2.50 Å [CuSe₆ octahedron]", "Cu2": "4 Se (3 at 2.38 and 1 at 2.46 Å) [CuSe₄ tetrahedron, angles 106 to 113°]", "Pd": "6 Se (4 at 2.52 and 2 at 2.53 Å) [PdSe₆ octahedron, angles 86 to 94°]", "Se1": "1 Cu at 2.46 Å and 3 Pd at 2.53 Å", "Se2": "2 Cu at 2.38 and 2.50 Å and 2 Pd at 2.52 Å"}, "shortest_distances_of_other_pairs_Å": {"Cu–Pd": 3.66, "Pd–Pd": 3.7}, "lowest_mixture_of_other_formulas": [{"formula": "CuSe", "space_group": "P-3m1", "share_of_atoms": 0.429, "formation_energy_eV_per_atom": -0.203, "structure_is_from": "our own calculations"}, {"formula": "PdSe2", "space_group": "Pbca", "share_of_atoms": 0.429, "formation_energy_eV_per_atom": -0.325, "structure_is_from": "the Materials Project"}, {"formula": "PdSe", "space_group": "P4_2/m", "share_of_atoms": 0.143, "formation_energy_eV_per_atom": -0.389, "structure_is_from": "the Materials Project"}], "energy_above_that_mixture_meV_per_atom": 24}, "structure": {"cell": {"a": 7.404, "c": 17.799}, "sites": [["Cu", "3a", 0, 0, 0], ["Cu", "6c", 0, 0, 0.3813], ["Pd", "9d", 0.5, 0, 0.5], ["Se", "6c", 0, 0, 0.2432], ["Se", "18h", 0.1552, 0.8448, 0.0853]], "relaxed_in": "r²SCAN", "before_relaxation": {"source": "a calculated one from the Alexandria database", "space_group": "R-3m", "cell": {"a": 7.494, "c": 17.893}, "sites": [["Cu", "3a", 0, 0, 0], ["Cu", "6c", 0, 0, 0.3814], ["Pd", "9d", 0.5, 0, 0.5], ["Se", "6c", 0, 0, 0.2428], ["Se", "18h", 0.1544, 0.8456, 0.0853]]}}, "notes_on_the_results": {"notes": ["Through its 6 Se, Cu1 shares edges with 6 Pd, and corners with 6 Cu (Cu–Se–Cu 126°). Through its 4 Se, Cu2 shares corners with 3 Cu (Cu–Se–Cu 126°) and 9 Pd. Through its 6 Se, Pd shares edges with 2 Cu and 4 Pd, and corners with 6 Cu.", "The relaxed crystal is itself among the listed phases, one from Alexandria."]}, "run_times": {"relaxation_and_ground_state": ["The learned potential PET-MAD, first guess at the structure, which DFT may not use (14 atoms): 16 s on 4 vCPUs (AMD EPYC).", "r²SCAN single point, 7 runs (14 atoms): from 12 s (5×5×5 k-mesh, light settings) to 29 s (5×5×5 k-mesh, spin-polarised, light settings) on 4 vCPUs (AMD EPYC), summing to 2.5 min.", "r²SCAN single point, 7 runs (spin-polarised): from 17 s to 38 s (both of those: 28 atoms, 64 k-points, light settings) on 16 vCPUs (AMD EPYC), summing to 3.0 min.", "r²SCAN relaxation (14 atoms, 5×5×5 k-mesh, 5 steps): 12 s on 16 vCPUs (AMD EPYC).", "r²SCAN single point with band energies (14 atoms, 196 k-points, bands at 101 k-points): 17 s on 16 vCPUs (AMD EPYC).", "Together these used 67 vCPU-minutes."]}}